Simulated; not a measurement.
{"what": "The least recoil energy that knocks Cl off a surface, as in sputtering and in the ion step of plasma atomic layer etching", "surface": "bare TiN(111), ending in Ti, then modified (N replaced by 3 Cl: 1 in the cell, or 1.1 per nm²)", "kick": "It's given to the Cl atom, along the outward normal.", "series": "Other records change the material, its ending, the modifier, its coverage, the kicked atoms or the angle.", "method": "Born–Oppenheimer molecular dynamics in plane-wave PAW DFT, with r²SCAN in VASP, a cutoff of 400 eV and no dipole correction. It has a shifted 2×2 mesh, Gaussian smearing of 0.2 eV, whose free energy it follows, and the PAW files Cl, N, O and Ti_pv.", "search": "The kicked atoms are given one common velocity, and the rest start still, at 0 K. Velocity Verlet moves them on VASP's forces, with no thermostat and a time step that keeps each move under about 0.1 Å. As bonds stretch, the electrons are solved again from spin-polarised starts, and a lower state is taken. A trial near the threshold then goes back to about where that state became the lower. The energy that it still gains is added to the outward motion of the kicked atoms and their ligands. A trial ends once the leading atom has turned back, or has come clear, with whatever it carries, by 2.5 Å more than the covalent radii's sum and at least 4 Å, or by 0.8 Å less once it's over the whole slab and pulled by under 0.2 eV/Å. One that does neither in 1.6 ps or 700 steps, or that nears the slab's next image, counts as not leaving. One that is clear counts as leaving if it has energy to spare. That is its kinetic energy along the normal, less the binding that remains and the numerical drift of the total energy, of which a hot molecule, or one with atoms that weren't kicked, is charged only its rise's share. The binding comes from the slab and the fragment calculated apart, each neutral and as it stands. Kicks are tried until one that takes it off and one that doesn't lie within 6%. That assumes that a stronger kick never does less, which can fail where the atom runs into others or can take them with it. Where that seemed likely, a weaker kick was tried too.", "limits": "This is one site and one direction, and counts only the first flight. What leaves is taken to be neutral, and the electrons stay in their lowest state that was found. Their total spin is free to change, which a real flight may be too quick for, and would then cost more. There are no vibrations, which would spread the threshold, and no spin–orbit coupling, which would lower it for a heavy open-shell atom. It isn't the ion energy at which sputtering begins, since an ion passes on only part of its energy, and that has to be turned outwards.", "check_against_measurements": "Three thresholds in r²SCAN were checked against electron-beam damage. A threshold's largest part is the energy to free an atom, which was checked by 24 elements' cohesive energies, without zero-point or spin–orbit terms. In r²SCAN those are a mean of 0.36 eV (6%) off, and the differences between elements 0.51 eV (25%), of which 94% have the right sign. The three thresholds meet the marks that were set beforehand, and those differences miss theirs, of 20%. Neither check has a surface of this sort, so it's unchecked.", "slab": "Ti₄₈Cl₃N₃₅O₁₂, over 93 Å². The slab was cut from the bulk crystal, with 7 atomic layers, of which 4 are Ti. The lowest 3 are held at the bulk's places. A held layer of O covers its back. Of the surface before its modification: This slab's lowest state is magnetic in r²SCAN+rVV10, and more weakly so in RPBE, which wasn't checked against a measurement. The modified layer is the lowest, in r²SCAN+rVV10 in our DFT code, of those that learned potentials proposed after 6,559 trial structures. A plasma leaves a layer that is less ordered, and often thicker. Its lattice is r²SCAN+rVV10's, from our DFT code. Its free atoms were relaxed in r²SCAN in VASP, to a largest force of 0.03 eV/Å.", "threshold_in_r²SCAN": {"eV": 5.23, "between_eV": [5.156, 5.44], "found": "where the spare energy vanishes, by interpolation", "the_Cl_leaves_just_above_it_as": "Cl", "ratio_to_the_frozen_removal_energy": 1.04}, "the_kicked_atoms": {"about": "In r²SCAN, before the kick. Bonds are judged by distance, up to 1.25 times the covalent radii's sum, but none is counted between a compound's cations, and only one for an H on a non-metal. Bader's charges scatter by about 0.1 e between like atoms.", "kicked_mass_Da": 35.5, "depth_of_the_Cl_under_the_highest_atom_Å": 0.0, "bonds_to_the_rest_Å": {"Cl–Ti": [2.44, 2.54, 2.54]}, "Bader_charges_e": {"the_kicked_Cl": -0.73, "mean_of_the_atoms_that_hold_it": {"Ti": 1.21}}, "the_slab's_moment_μB": 7.19}, "frozen_removal_energy": {"about": "The energy to take the kicked atoms far away with every atom frozen, theirs and the slab's, as single points on the r²SCAN structure. The slab and the free atoms are each neutral, and each the lowest that a few starting spins led to. The other methods start from r²SCAN's electronic states, and only rVV10 has long-range dispersion. Nothing relaxes, so it's more than a desorption energy.", "eV": {"r²SCAN": 5.03, "r²SCAN+rVV10": 5.19, "PBEsol": 5.37, "RPBE": 4.52}, "the_methods": "agree that it costs energy", "spread_eV": 0.84, "spread_%_of_r²SCAN's": 16.8, "moments_in_r²SCAN_μB": {"free Cl": 1, "the slab that is left": 8.18}, "note": "The slab that is left has 5.8 μB in PBEsol and 7.0 μB in RPBE."}, "trials_in_r²SCAN": [{"kick_eV": 5.156, "outcome": "Cl comes clear, but would fall back", "after_fs": 103, "steps_calculated": 42, "highest_rise_Å": 3.2, "kinetic_energy_along_the_normal_eV": 0.61, "binding_that_remains_eV": 0.69, "spare_eV": -0.07, "drift_of_the_total_energy_%_of_the_kick": -0.2}, {"kick_eV": 5.44, "outcome": "Cl leaves", "after_fs": 95, "steps_calculated": 40, "highest_rise_Å": 3.25, "kinetic_energy_along_the_normal_eV": 0.9, "binding_that_remains_eV": 0.67, "spare_eV": 0.22, "drift_of_the_total_energy_%_of_the_kick": 0.2}, {"kick_eV": 7.338, "outcome": "Cl leaves", "after_fs": 66, "steps_calculated": 36, "highest_rise_Å": 3.21, "kinetic_energy_along_the_normal_eV": 2.81, "binding_that_remains_eV": 0.7, "spare_eV": 2.15, "drift_of_the_total_energy_%_of_the_kick": -0.6}], "the_slowest_flight_that_left": {"about": "In r²SCAN, after the kick of 5.44 eV. The rise, the kinetic energy and the pull are along the normal, for the centre of mass of the kicked atoms with any ligands that hung on them, less any that have broken away. Their moment is that within the PAW spheres, which hold only part of it.", "columns": ["fs", "rise_Å", "kinetic_energy_eV", "the_cell's_potential_energy_eV", "pull_back_eV_per_Å", "moment_μB"], "rows": [[9.78, 0.52, 4.69, 0.74, 2.23, 0.03], [21.14, 1.05, 3.46, 1.93, 2.16, 0.04], [34.5, 1.58, 2.44, 2.92, 1.69, 0.06], [47.62, 2.03, 1.8, 3.57, 1.26, 0.08], [64.46, 2.51, 1.29, 4.1, 0.8, 0.21], [86.91, 3.06, 0.96, 4.4, 0.35, 0.26]], "hardest_pull_eV_per_Å": 2.37, "at_a_rise_of_Å": 0.78, "as_Cl_comes_clear": {"angle_from_the_normal_deg": 5, "kinetic_energy_of_its_sideways_motion_eV": 0.01, "kinetic_energy_of_the_slab_eV": 0.09, "largest_move_of_an_atom_of_the_slab_Å": 0.13}}, "least_energy_of_a_particle_that_could_give_the_kick": {"about": "By the kinematics of one elastic head-on collision, from the r²SCAN threshold. They hold only for one direct hit from behind the atom, as by an electron that has crossed a thin foil, and aren't thresholds for a plasma's ions.", "an_ion_eV": {"He": 14.3, "Ne": 5.65, "Ar": 5.25, "Kr": 6.26, "Xe": 7.81}, "an_electron_keV": 78.4}, "tests_of_the_method": {"The frozen removal energy in r²SCAN on a shifted 3×3 mesh": {"eV": 5.03, "difference_eV": 0.0, "difference_%": 0.1}}, "structure": {"about": "In Å, with atoms counted from 0.", "cell": [[10.347, 0.0, 0.0], [-5.174, 8.961, 0.0], [0.0, 0.0, 24.1]], "symbols": ["Ti", "Ti", "Ti", "Ti", "Ti", "Ti", "Ti", "Ti", "Ti", "Ti", "Ti", "Ti", "N", "N", "N", "N", "N", "N", "N", "N", "N", "N", "N", "N", "Ti", "Ti", "Ti", "Ti", "Ti", "Ti", "Ti", "Ti", "Ti", "Ti", "Ti", "Ti", "O", "O", "O", "O", "O", "O", "O", "O", "O", "O", "O", "O", "N", "N", "N", "N", "N", "N", "N", "N", "N", "N", "N", "N", "Ti", "Ti", "Ti", "Ti", "Ti", "Ti", "Ti", "Ti", "Ti", "Ti", "Ti", "Ti", "N", "N", "N", "N", "N", "N", "N", "N", "N", "N", "N", "Ti", "Ti", "Ti", "Ti", "Ti", "Ti", "Ti", "Ti", "Ti", "Ti", "Ti", "Ti", "Cl", "Cl", "Cl"], "positions": [[-1.725, 2.987, 2.95], [-1.725, 5.974, 2.95], [-4.312, 7.468, 2.95], [0.862, 1.494, 2.95], [0.862, 4.481, 2.95], [3.449, 0.0, 2.95], [3.449, 2.987, 2.95], [3.449, 5.974, 2.95], [0.862, 7.468, 2.95], [6.036, 1.494, 2.95], [6.036, 4.481, 2.95], [8.623, 0.0, 2.95], [0.0, 2.987, 4.17], [0.0, 5.974, 4.17], [-2.587, 7.468, 4.17], [2.587, 1.494, 4.17], [2.587, 4.481, 4.17], [5.174, 0.0, 4.17], [5.174, 2.987, 4.17], [5.174, 5.974, 4.17], [2.587, 7.468, 4.17], [7.761, 1.494, 4.17], [-2.587, 4.481, 4.17], [0.0, 0.0, 4.17], [-0.862, 1.494, 5.389], [-0.862, 4.481, 5.389], [-3.449, 5.974, 5.389], [1.725, 0.0, 5.389], [1.725, 2.987, 5.389], [-0.862, 7.468, 5.389], [4.312, 1.494, 5.389], [4.312, 4.481, 5.389], [1.725, 5.974, 5.389], [6.898, 0.0, 5.389], [6.898, 2.987, 5.389], [4.312, 7.468, 5.389], [6.898, 2.987, 2.0], [6.898, 0.0, 2.0], [4.312, 7.468, 2.0], [4.312, 4.481, 2.0], [4.312, 1.494, 2.0], [1.725, 5.974, 2.0], [1.725, 2.987, 2.0], [1.725, 0.0, 2.0], [-0.862, 7.468, 2.0], [-0.862, 4.481, 2.0], [-0.862, 1.494, 2.0], [-3.449, 5.974, 2.0], [0.867, 1.495, 6.636], [0.863, 4.48, 6.634], [-1.726, 5.978, 6.636], [3.442, 0.003, 6.639], [3.448, 2.986, 6.639], [0.863, 7.475, 6.64], [6.039, 1.494, 6.632], [6.036, 4.48, 6.632], [3.449, 5.97, 6.632], [8.621, 0.0, 6.63], [-1.72, 2.993, 6.628], [-4.311, 7.467, 6.635], [5.161, 8.965, 7.884], [0.009, 2.979, 7.886], [7.756, 4.485, 7.883], [-2.593, 7.468, 7.886], [2.581, 1.499, 7.895], [0.01, 5.991, 7.883], [-0.055, 8.967, 7.806], [5.177, 2.968, 7.887], [2.582, 4.472, 7.887], [2.612, 7.421, 7.807], [7.789, 1.536, 7.8], [5.174, 5.966, 7.881], [1.724, -0.008, 9.12], [1.73, 2.986, 9.136], [-0.857, 4.483, 9.084], [-0.854, 7.454, 9.092], [4.322, 1.487, 9.111], [1.715, 5.985, 9.098], [6.903, 2.99, 9.087], [4.321, 4.495, 9.097], [4.3, 7.467, 9.08], [-0.881, 1.494, 9.087], [-3.454, 5.977, 9.097], [-4.362, 7.46, 10.228], [0.844, 1.469, 10.243], [-1.71, 3.006, 10.207], [-1.733, 5.96, 10.26], [3.459, -0.004, 10.235], [0.851, 4.501, 10.227], [0.806, 7.411, 10.324], [6.047, 1.555, 10.24], [3.492, 2.998, 10.241], [3.435, 5.98, 10.209], [8.697, 0.009, 10.254], [6.041, 4.484, 10.246], [6.986, 0.084, 11.987], [-1.007, 7.382, 12.102], [2.552, 1.573, 12.042]], "held_atoms": [0, 1, 2, 3, 4, 5, 6, 7, 8, 9, 10, 11, 12, 13, 14, 15, 16, 17, 18, 19, 20, 21, 22, 23, 24, 25, 26, 27, 28, 29, 30, 31, 32, 33, 34, 35, 36, 37, 38, 39, 40, 41, 42, 43, 44, 45, 46, 47], "kicked_atoms": [96], "direction_of_the_kick": [0, 0, 1], "moves_of_over_0.2_Å_by_the_end_of_the_trial_at_5.44_eV": {"Cl 96": [-0.05, -0.13, 3.25]}}, "run_times": ["r²SCAN relaxation in VASP (98 atoms): 3,591 s on 32 vCPUs (Intel Xeon).", "single point in VASP (r²SCAN), 7 runs (97 to 98 atoms): 1,241 to 6,163 s each on 32 vCPUs (AMD EPYC, Intel Xeon).", "single points of a free atom or molecule in VASP, in several spin states (r²SCAN) (1 atoms): 31 s on 16 vCPUs (AMD EPYC).", "a leg of a r²SCAN trajectory in VASP, 12 runs (98 atoms): 3,507 to 12,742 s each on 32 vCPUs (AMD EPYC, Intel Xeon).", "single points in VASP (r²SCAN, r²SCAN+rVV10, PBEsol, RPBE), 2 runs (97 to 98 atoms): 3,395 to 3,745 s each on 32 vCPUs (AMD EPYC).", "single points of a free atom or molecule in VASP, in several spin states (r²SCAN, r²SCAN+rVV10, PBEsol, RPBE) (1 atoms): 41 s on 16 vCPUs (AMD EPYC).", "r²SCAN single point in VASP, with Bader's charges by critic2 (98 atoms): 1,314 s on 32 vCPUs (AMD EPYC)."]}